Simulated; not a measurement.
{"formula": "Cs3Y2Br9", "space_group": "R-3c", "property": "surface energy and band edges", "of": {"face": "(0 1 -1 2)", "termination": "Br, with Cs at 1.29 Å beneath it as cut"}, "method": {"name": "r²SCAN+rVV10 on a slab, with HSE06 for the band edges that are marked so", "program": "dft", "known_error": "In our tests on ten faces, ionisation energies were on average 0.4 eV off in HSE06 and 0.8 in r²SCAN, and up to 1.1 and 1.7 too low (MgO), and seven faces' affinities 0.3 and 0.4 eV off on average, and up to 0.9 and 1.2; the surface energy is untested."}, "notes": ["The cut isn't flat, but goes round some atoms.", "The cut breaks 14.7 Cs–Br (3.82 to 3.94 Å) bonds per nm², for the two new faces together.", "The slab is bare and stoichiometric. A learned potential (PET-OMat) chose its cut and starting positions, from which r²SCAN+rVV10 relaxed it, with its middle held. A reconstruction may have been missed.", "The remaining notes are on the crystal's structure and ground state.", "The gap of a halide in r²SCAN+rVV10 is typically 25 to 35% too narrow, by our tests."], "values": {"surface_energy_J_per_m2": 0.16, "ionisation_energy_eV": 7.1, "electron_affinity_eV": 2.75, "ionisation_energy_hse06_eV": 7.56, "electron_affinity_hse06_eV": 2.47, "gap_at_face_eV": 4.35, "tensile_surface_stress_averaged_over_directions_N_per_m": 0.2, "outer_atoms_move_out_from_slab_middle_A": {"Br": -0.07}}, "structure": {"cell": {"a": 13.521, "c": 19.125}, "sites": [["Cs", "18e", 0.3379, 0, 0.25], ["Y", "12c", 0, 0, 0.149], ["Br", "18e", 0.8408, 0, 0.25], ["Br", "36f", 0.0064, 0.1805, 0.4157]], "relaxed_in": "r²SCAN+rVV10", "starting_structure": "a measured one from the Crystallography Open Database", "slab": {"atoms": 84, "thickness_A": 22.2, "surface_cell": {"a": 10.08, "b": 13.52, "gamma": 90.0}}}, "ground_state": {"method": "r²SCAN+rVV10", "program": "dft", "energy_above_hull_meV_per_atom": 0, "magnetic_order": "none"}, "run_times": {"this_property": ["The learned potential PET-OMat, first guess at the structure, which DFT may not use (28 atoms): 8 s on 4 vCPUs (AMD EPYC).", "The learned potential PET-OMat, screening and relaxations of candidate slabs, 3 runs (at most 128 atoms): from 97 s (1 face) to 8.9 min (13 faces) on 16 vCPUs, summing to 12 min.", "r²SCAN+rVV10 relaxation in a fixed cell, 6 runs (4 k-points, cell with vacuum): from 42 s (56 atoms, 5 steps) to 71 s (84 atoms, 4 steps) on 16 vCPUs (AMD EPYC), summing to 6.3 min.", "r²SCAN+rVV10 single point, 9 runs (cell with vacuum): from 16 s (56 atoms, 2 k-points) to 57 s (84 atoms, 4 k-points) on 16 vCPUs (AMD EPYC), summing to 4.9 min.", "r²SCAN+rVV10 single point, 3 runs (28 atoms): from 23 s (12 k-points) to 32 s (16 k-points) on 4 vCPUs (AMD EPYC), summing to 84 s.", "r²SCAN+rVV10 single point with band energies, 3 runs (84 atoms, 4 k-points, cell with vacuum): from 1.7 min to 1.9 min (both of those: bands at 14 k-points) on 16 vCPUs (AMD EPYC), summing to 5.4 min.", "r²SCAN+rVV10 single point with band energies, 2 runs (28 atoms, bands at 1 k-point): 14 s (9 k-points) and 16 s (2×2×2 k-mesh) on 4 vCPUs (AMD EPYC).", "HSE06 single point (28 atoms, 9 k-points): 18 s on 32 vCPUs (AMD EPYC).", "HSE06 single point, 3 runs (56 atoms, cell with vacuum): from 1.7 min (2 k-points) to 3.0 min (4 k-points) on 16 vCPUs (AMD EPYC), summing to 6.4 min.", "Together these used 9.7 vCPU-hours.", "These runs were for 3 cuts of its faces together."]}}